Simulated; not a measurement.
{"formula": "Ho6WO12", "space_group": "R-3", "property": "refractive index and optical absorption", "method": {"name": "r²SCAN by independent particles, moved to HSE06's gap, without excitons, local fields, phonons or spin–orbit coupling", "program": "our DFT code"}, "notes": ["If p, d or f levels of W form a band edge, spin–orbit coupling mixes them, which can brighten a weak or forbidden transition, though not one that parity forbids. The 4f electrons of Ho are held in the core, so every transition from or to them is missing, and the real crystal can absorb light below these onsets.", "The onsets share the error of HSE06's gap. In our tests on 35 oxides of early transition metals to which it gave over 4 eV, HSE06's gap was always wider than the measured one, mostly an edge of absorption, by 1.0 eV on average.", "Coordinates of k are in the reciprocal axes of the conventional cell.", "The remaining notes are on the crystal's structure and ground state.", "Ho is calculated as trivalent, with its 4f electrons held in the core, so their moment and levels are left out. Its PAW file is pslibrary's, regenerated with an added f projector that was set by agreement with VASP.", "The gap in r²SCAN is usually too narrow, but the 4f levels that are left out, above all Pr's and Tb's, can really lie inside a wide gap, and make the real one narrower still.", "With spin–orbit coupling a gap in r²SCAN is usually too narrow, so it needn't be nearer the real one than the gap without.", "The ground state's values with spin–orbit coupling are our DFT code's without it, plus the changes that VASP finds in r²SCAN, since our DFT code can't add it with our PAW files that hold 4f electrons in the core."], "caution": "Some of these results are doubtful; see the notes after them.", "values": {"refractive_index_at_long_wavelengths": 2.02, "electronic_permittivity": 4.08, "refractive_index_at_589_nm": 2.06, "refractive_index_at_589_nm_by_polarisation": {"across c": 2.08, "along c": 2.04}, "birefringence_at_long_wavelengths": 0.04, "birefringence_at_589_nm": 0.042, "abbe_number": 32, "onset_of_direct_absorption_at_1_per_μm_eV": 4.51, "onset_above_band_gap_eV": 0.07, "onset_of_direct_absorption_at_10_per_μm_eV": 5.09, "direct_absorption_at_589_nm_per_μm": 0, "efficiency_of_an_ideal_solar_cell_0.5_μm_thick_by_direct_absorption_percent": 0.0}, "structure": {"cell": {"a": 9.699, "c": 9.251}, "sites": [["Ho", "18f", 0.0416, 0.2547, 0.643], ["W", "3a", 0, 0, 0], ["O", "18f", 0.0323, 0.2227, 0.3999], ["O", "18f", 0.037, 0.1835, 0.8872]], "relaxed_in": "r²SCAN", "starting_structure": "a measured one from the Crystallography Open Database"}, "ground_state": {"method": "r²SCAN", "program": "our DFT code", "energy_above_hull_meV_per_atom": 0, "magnetic_order_without_4f_moments": "none"}, "notes_on_the_results": {"notes": ["Every transition is moved up by 1.07 eV, which makes the least direct gap 4.51 eV, as in HSE06. The band gap in HSE06 is 4.44 eV, and without phonons nothing is absorbed between the two.", "The transition across r²SCAN's least direct gap, at a point near k = (0.55, 0.31, 0.06), is weak: its Kane energy 2|p|²/m is 0.02 eV, as a mean over polarisations (0.03 across c and 0.00 along c). No transition at that point up to 3.0 eV higher has a mean Kane energy of 1 eV.", "The polarisations' onsets lie close together: their spread, from where one reaches 1 per μm to where all do, is 0.02 eV.", "Up to 12 eV, the mean ε₂, smoothed, has peaks of 4.3 at 5.5 eV and 5.6 at 10.0 eV.", "Spin–orbit coupling, which is left out, narrows the least direct gap by an estimated 0.12 eV, and may move the onsets by as much.", "The remaining notes are on the crystal's structure and ground state.", "The ground state's band edges weren't searched for again with spin–orbit coupling, so its gap with that may be too wide."], "on_the_method": {"known_error": "We have no test with 4f electrons held in the core, and in our tests on 54 other crystals with direct gaps over 1.2 eV, it missed the refractive index measured below the gap by 3% on average."}}, "run_times": {"this_property": ["Our DFT code, HSE06 single point with band energies (19 atoms, 3×3×3 k-mesh, bands at 6 k-points): 2.6 min on 16 vCPUs (AMD EPYC).", "Our DFT code, r²SCAN single point with independent-particle optics, 2 runs (19 atoms, 81 k-points): 13 s (1 k-point for the optics, 65 empty bands) and 18 min (91 empty bands) on 4 vCPUs (AMD EPYC).", "Together these used 1.9 vCPU-hours."]}}